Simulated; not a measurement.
{"formula": "LaAg(CO3)2", "space_group": "C2/c", "property": "quasiparticle band gap", "method": {"name": "G₀W₀ from r²SCAN with the DFT code's correction for the incomplete basis and the self-energy's off-diagonal terms, without phonons or spin–orbit coupling, but for the values that name the coupling", "program": "The DFT code, with the basis correction and the off-diagonal terms from", "known_error": "In our tests on 29 compounds of Ag, G₀W₀ from r²SCAN with the basis correction and the self-energy's diagonal alone missed 16 measured band gaps by 0.2 eV on average (by 7% in the median) and by 0.4 at worst, and was too wide in 4 and too narrow in 12. It lay from 0.27 eV below to 0.70 eV above the 13 measured optical gaps, which excitons can lower, and differed from them by 9% in the median. Spin–orbit coupling was included in those tests."}, "notes": ["For the gap with spin–orbit coupling, each band edge is moved as the coupling moves it in r²SCAN.", "Excitons absorb light below this gap: by some tens of meV in a covalent semiconductor, by up to several tenths of an eV in an oxide, and by 1 to 4 eV where molecular ions or separate groups, such as NO₂⁻ or VO₄³⁻, hold them.", "Coordinates of k are in the reciprocal axes of the conventional cell."], "values": {"band_gap_eV": 6.17, "gap_type": "indirect", "valence_top_at": "zone-boundary point k = (0.5, 0.5, 0)", "conduction_bottom_at": "Γ", "least_direct_gap_eV": 6.25, "least_direct_gap_at": "Γ", "numerical_error_eV": 0.26, "quasiparticle_weight_at_valence_top": 0.79, "quasiparticle_weight_at_conduction_bottom": 0.84, "gap_between_the_same_states_in_r²SCAN_eV": 3.67, "gap_between_the_same_states_with_bare_exchange_eV": null, "band_gap_with_spin_orbit_eV": 6.15, "least_direct_gap_with_spin_orbit_eV": 6.22}, "structure": {"cell": {"a": 10.209, "b": 8.422, "c": 7.611, "beta": 122.92}, "sites": [["Ag", "4e", 0, 0.0685, 0.25], ["La", "4e", 0, 0.5995, 0.25], ["C", "8f", 0.2433, 0.3719, 0.2931], ["O", "8f", 0.1013, 0.3781, 0.1309], ["O", "8f", 0.151, 0.1992, 0.7146], ["O", "8f", 0.2312, 0.0546, 0.5424]], "relaxed_in": "r²SCAN", "starting_structure": "a calculated one from the Alexandria database"}, "ground_state": {"method": "r²SCAN", "program": "dft", "energy_above_hull_meV_per_atom": 34, "band_gap_eV": 3.67, "magnetic_order": "none"}, "notes_on_the_results": {"notes": ["On 18 k-points, with the screening and the empty bands cut off at 100 eV, G₀W₀'s gap is an unconverged 5.67 eV between the two states that form the edges with the basis correction, but before the bands mix. Extrapolating the mesh, from 12 and 18 points, changes that by 0.00 eV. The DFT code's own correction for the incomplete basis, taken from two further runs on that finer mesh, one without it and one with it and with the program's own choice of bands and screening cutoff, changes it by +0.58 eV. The self-energy's off-diagonal terms, which let the bands mix, are from one more run on that mesh, with more bands, and change the gap by −0.08 eV. An edge lies between the mesh's points, where the correction is interpolated. The numerical error is about ±0.26 eV, mostly from the basis. The basis's share of that error isn't measured for this crystal, but is taken as 40% of the correction, and at least 0.25 eV. That of the mixing is taken as 1% of the gap.", "An edge lies at a k-point that only the coarser mesh has, so the gap with bare exchange isn't given.", "r²SCAN can mix the empty f levels of La with the d levels, which the off-diagonal terms can undo.", "The weights Z, the gaps between the same states and any remark on the bands' order are for the states before they mix.", "The compact d and f levels of Ag and La converge very slowly with the basis in GW, so where they form a band edge, the gap rests on the DFT code's correction for that basis, and may be off by a few tenths of an eV.", "The quasiparticle equation is linearised, but for the off-diagonal terms' effect, which is the difference between its roots with and without them. The weights Z are from the runs without the basis correction.", "The DFT code gives the quasiparticle levels and their correction for the basis, and our own scripts extrapolate them in k-points and interpolate them onto a denser mesh of k-points."]}, "run_times": {"this_property": ["G₀W₀@r²SCAN quasiparticle energies with their ground state (20 atoms, 12 k-points, 698 bands, 100 eV screening cutoff): 35 s on 4 vCPUs (Intel Xeon).", "G₀W₀@r²SCAN quasiparticle energies with their ground state (20 atoms, 18 k-points, 698 bands, 100 eV screening cutoff): 33 s on 16 vCPUs (Intel Xeon).", "r²SCAN single point with band energies (20 atoms, 36 k-points, bands at 9 k-points): 3 s on one H100 GPU.", "r²SCAN single point with band energies (20 atoms, 36 k-points, bands at 1 k-point): 13 s on 4 vCPUs (Intel Xeon).", "G₀W₀@r²SCAN quasiparticle energies without the basis correction, with their ground state (20 atoms, 18 k-points, 698 bands, 100 eV screening cutoff): 1.7 min on 4 vCPUs (Intel Xeon).", "G₀W₀@r²SCAN quasiparticle energies with the basis correction, with their ground state (20 atoms, 18 k-points, 481 bands, 101 eV screening cutoff): 1.9 min on 4 vCPUs (Intel Xeon).", "G₀W₀@r²SCAN quasiparticle energies with the basis correction and off-diagonal terms, with their ground state (20 atoms, 18 k-points, 595 bands, 101 eV screening cutoff): 5.0 min on 4 vCPUs (Intel Xeon).", "r²SCAN+SOC single point with band energies (20 atoms, 36 k-points, with a search for the band edges over many further k-points): 20 s on 16 vCPUs (Intel Xeon).", "Together these used 52 vCPU-minutes and 3 s of an H100."]}}